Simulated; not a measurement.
{"formula": "Ce2Ru3Ge5", "space_group": "Ibam", "property": "Bader charges", "method": {"name": "r²SCAN, with Bader's analysis of the density", "program": "our DFT code", "known_error": "In our tests on over 100 crystals, our DFT code's and VASP's mean charges of an element differed by 0.01 e in the median, and by about 0.3 e at most, in perchlorates, where our DFT code's match a calculation with all the electrons."}, "notes": ["Sites are numbered by element in the order of the structure's list, and are given only where an element's atoms differ by 0.05 e or more.", "A Bader charge is not an oxidation state: in a salt it's usually smaller, and in an alloy it also counts how the atoms share the space.", "Our own script averages the atoms' charges, and gives any maximum of the density on a bond between two like atoms of a non-metal or metalloid to those atoms.", "Electrons between the atoms, as in an electride, count as an atom's unless the density has a maximum there.", "The remaining notes are on the crystal's structure and ground state.", "r²SCAN leaves the 4f electron of trivalent Ce at the Fermi level, which can make an insulator a metal. A partly filled 4f shell has several states in r²SCAN, and a calculation can end in one that is up to 0.1 eV per atom above the lowest.", "r²SCAN can give a metal moments that are too large, or that the real one lacks, and can choose the wrong order."], "caution": "The crystal's structure or ground state is in some doubt; see the notes after the results.", "values": {"mean_charges_e": {"Ce": 1.51, "Ru": -0.67, "Ge": -0.21}, "charges_of_unlike_sites_e": {"Ru1": -0.48, "Ru2": -0.76, "Ge1": -0.14, "Ge2": -0.22, "Ge3": -0.23}, "mean_basin_volumes_Å3": {"Ce": 19.7, "Ru": 19.0, "Ge": 17.1}}, "structure": {"cell": {"a": 9.968, "b": 12.425, "c": 5.878}, "sites": [["Ce", "8j", 0.23, 0.3637, 0], ["Ru", "4a", 0, 0, 0.25], ["Ru", "8j", 0.0957, 0.646, 0], ["Ge", "4b", 0.5, 0, 0.25], ["Ge", "8g", 0, 0.2108, 0.25], ["Ge", "8j", 0.1685, 0.0918, 0]], "relaxed_in": "r²SCAN", "starting_structure": "a calculated one from the Open Quantum Materials Database"}, "ground_state": {"method": "r²SCAN", "program": "our DFT code", "energy_above_hull_meV_per_atom": 0, "magnetic_order": "antiferromagnetic"}, "notes_on_the_results": {"notes": ["The remaining notes are on the crystal's structure and ground state.", "Learned potentials relaxed some other structures of this formula and put them higher, and DFT didn't calculate them, so one may still be lower."]}, "run_times": {"this_property": ["Our DFT code, r²SCAN single point with Bader charges (40 atoms, 144 k-points, spin-polarised): 20 min on 16 vCPUs (AMD EPYC)."]}}